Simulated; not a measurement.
{"material": "amorphous Si₀.₈In₀.₂O₁.₉ on In₂AsP", "family": "amorphous insulators on silicon, germanium and other cubic channels", "design": {"channel": "In2AsP", "host": "Si", "guest": "In", "share": 0.2, "nitrogen": 0}, "what": "one periodic stack of amorphous Si₀.₈In₀.₂O₁.₉ and In₂AsP(001), with two interfaces", "formula": "In60As20O126P20Si48", "method": "A stack is periodic, with two abrupt interfaces on In₂AsP(001), and has no native oxide, interlayer, hydrogen or fixed charge. Both of the channel's faces end in In. The insulator has just enough extra anions to take the electrons of the faces' cut bonds. The channel is an unstrained, ordered cell of eight atoms, and not a random alloy. The insulator was melted and quenched between the faces by the learned potential PET-MAD, with every mass set to 25 u, under restraints that keep the channel whole, its back bonds free of anions, the anions apart and the film unpolarised. Then r²SCAN relaxed it for up to about eight steps at one k-point, with the channel's inner planes held, and lined up the two sides by the potentials at their atoms. The insulator's edges are medians over 6 cells of the glass alone, which PET-MAD quenched and r²SCAN relaxed. They are from PBE0 with 1/ε∞ of exact exchange, in one snapshot of PET-MAD's zero-point and 300 K vibrations. The channel's edges are HSE06's at r²SCAN's lattice, with the valence edge raised as spin–orbit coupling raises r²SCAN's. The code is our DFT code, but for the channel's lattice and spin–orbit shift and the glass's ε∞, which are VASP's.", "check_against_measurements": {"summary": "This method failed its check, against internal photoemission from one group on 12 channels and photoemission from seven groups on silicon. Between channels, a change in the insulator's conduction edge over the channel's valence edge was 0.68 eV off (root mean square), where 0.5 was allowed and predicting no change gives 0.70. A change of insulator was 0.69 eV off for electrons, against 0.64, and 0.87 for holes, against 0.92. Without silica, both were about twice as far off as predicting no change. Against internal photoemission, the conduction edges of insulators other than silica lay 0.5 eV too low on silicon, on average, and 0.5 eV too high on germanium. Barriers for holes were 0.7 eV too high on average, and Al₂O₃'s and HfO₂'s on silicon 0.9 to 2.3 eV too high. Nine of the alloy channels weren't compared, SiGe among them. The channel's gap, which the barrier for electrons subtracts, is unchecked, as are the density, the permittivity and the bonds.", "properties": {}}, "caveats": ["The potential feels no long-range field, and it sets where the ions near the interface end up, and so the interface's dipole. Melting eight pairs again in r²SCAN moved their mean barriers by up to 0.7 eV, and the standard errors leave that out.", "A stack has a gap if r²SCAN gives it over 0.3 eV at its one k-point. The others are averaged in, and the mean is unsound if they are the majority.", "By our own rule, a cell is partly crystallised if its cations' strongest Bragg peak is over half a perfect crystal's. Glassy ones have 0.15 to 0.4 of it, and some lie between.", "The hybrid's gaps of these glasses can miss those of real films by about 2 eV either way. Silica's is 9.9 eV against a measured 8.9 (Afanas'ev and Stesmans, 2000)."], "this_stack": {"electron_barrier_ev": 2.91, "hole_barrier_ev": 3.438, "r2scan_gap_at_one_k_point_ev": 0.017}, "mean_of_all_stacks": {"electron_barrier_ev": 2.47, "hole_barrier_ev": 3.878, "percent_with_a_gap": 60.0}, "partly_crystallised": false, "strongest_bragg_peak_of_the_cations": 0.158, "mean_atom_of_the_channel_faces": {"bonds_to_insulator_anions": 2.688, "bonds_to_insulator_cations": 0.188, "bonds_along_the_face": 0.0, "share_with_under_four_bonds": 0.0}, "largest_force_left_ev_angstrom": 0.536, "quench_ps": 13.8, "structure_from_learned_potential": {"lattice_angstrom": [[12.012, 0.0, 0.0], [0.0, 12.012, 0.0], [0.0, 0.0, 36.317]], "sites_fractional": [["In", 0.9825, 0.0191, 0.4222], ["In", 0.2761, 0.2841, 0.4026], ["In", 0.0401, 0.524, 0.4078], ["In", 0.229, 0.7578, 0.4158], ["In", 0.5089, 0.0214, 0.406], ["In", 0.7411, 0.2631, 0.4182], ["In", 0.5395, 0.498, 0.4165], ["In", 0.7656, 0.7508, 0.4099], ["P", 0.1351, 0.3864, 0.3656], ["As", 0.3771, 0.1328, 0.3642], ["P", 0.1169, 0.8897, 0.375], ["As", 0.3895, 0.6327, 0.3808], ["P", 0.6422, 0.3832, 0.3684], ["As", 0.8682, 0.1354, 0.3752], ["P", 0.6336, 0.8802, 0.3739], ["As", 0.8888, 0.6302, 0.368], ["In", 0.0055, 0.2515, 0.3317], ["In", 0.2417, 0.9977, 0.331], ["In", 0.0148, 0.762, 0.3303], ["In", 0.2632, 0.5165, 0.3309], ["In", 0.515, 0.2606, 0.3291], ["In", 0.7512, 0.0057, 0.3312], ["In", 0.5067, 0.7514, 0.3331], ["In", 0.7563, 0.5091, 0.3286], ["P", 0.125, 0.125, 0.2894], ["As", 0.375, 0.375, 0.2894], ["P", 0.125, 0.625, 0.2894], ["As", 0.375, 0.875, 0.2894], ["P", 0.625, 0.125, 0.2894], ["As", 0.875, 0.375, 0.2894], ["P", 0.625, 0.625, 0.2894], ["As", 0.875, 0.875, 0.2894], ["In", 0.004, 0.0, 0.2481], ["In", 0.246, 0.25, 0.2481], ["In", 0.004, 0.5, 0.2481], ["In", 0.246, 0.75, 0.2481], ["In", 0.504, 0.0, 0.2481], ["In", 0.746, 0.25, 0.2481], ["In", 0.504, 0.5, 0.2481], ["In", 0.746, 0.75, 0.2481], ["P", 0.125, 0.375, 0.2067], ["As", 0.375, 0.125, 0.2067], ["P", 0.125, 0.875, 0.2067], ["As", 0.375, 0.625, 0.2067], ["P", 0.625, 0.375, 0.2067], ["As", 0.875, 0.125, 0.2067], ["P", 0.625, 0.875, 0.2067], ["As", 0.875, 0.625, 0.2067], ["In", 0.004, 0.25, 0.1654], ["In", 0.246, 0.0, 0.1654], ["In", 0.004, 0.75, 0.1654], ["In", 0.246, 0.5, 0.1654], ["In", 0.504, 0.25, 0.1654], ["In", 0.746, 0.0, 0.1654], ["In", 0.504, 0.75, 0.1654], ["In", 0.746, 0.5, 0.1654], ["P", 0.125, 0.125, 0.124], ["As", 0.375, 0.375, 0.124], ["P", 0.125, 0.625, 0.124], ["As", 0.375, 0.875, 0.124], ["P", 0.625, 0.125, 0.124], ["As", 0.875, 0.375, 0.124], ["P", 0.625, 0.625, 0.124], ["As", 0.875, 0.875, 0.124], ["In", 0.0033, 0.004, 0.0791], ["In", 0.2369, 0.2527, 0.0776], ["In", 0.0128, 0.4932, 0.0842], ["In", 0.244, 0.7513, 0.0848], ["In", 0.5057, 0.0016, 0.0808], ["In", 0.748, 0.2394, 0.0819], ["In", 0.4964, 0.5044, 0.0852], ["In", 0.7407, 0.7577, 0.0845], ["P", 0.1223, 0.3918, 0.0353], ["As", 0.378, 0.1276, 0.0357], ["P", 0.1211, 0.8587, 0.0409], ["As", 0.3937, 0.6508, 0.046], ["P", 0.5997, 0.358, 0.0478], ["As", 0.8733, 0.1315, 0.0329], ["P", 0.6316, 0.8782, 0.041], ["As", 0.885, 0.6318, 0.0507], ["In", 0.9543, 0.3157, 0.9949], ["In", 0.2757, 0.9557, 0.0057], ["In", 0.0093, 0.7135, 0.9953], ["In", 0.2841, 0.5514, 0.9951], ["In", 0.4888, 0.2759, 0.9899], ["In", 0.7765, 0.9636, 0.9929], ["In", 0.5563, 0.7186, 0.9935], ["In", 0.7418, 0.4883, 0.0271], ["O", 0.8148, 0.2984, 0.6709], ["O", 0.1279, 0.108, 0.4295], ["O", 0.4368, 0.8587, 0.7008], ["O", 0.5631, 0.3279, 0.582], ["O", 0.7222, 0.9493, 0.8142], ["O", 0.0446, 0.0577, 0.7167], ["O", 0.4855, 0.237, 0.4948], ["O", 0.2873, 0.7037, 0.9162], ["In", 0.6666, 0.3557, 0.5108], ["O", 0.3066, 0.434, 0.9141], ["O", 0.8869, 0.8637, 0.4354], ["Si", 0.9891, 0.1629, 0.5786], ["O", 0.7447, 0.5587, 0.9159], ["Si", 0.0827, 0.1701, 0.9344], ["Si", 0.3802, 0.9748, 0.7083], ["Si", 0.6283, 0.2944, 0.9272], ["O", 0.8894, 0.623, 0.6117], ["O", 0.1052, 0.841, 0.7166], ["O", 0.1795, 0.9872, 0.7668], ["O", 0.8804, 0.8882, 0.5108], ["O", 0.8116, 0.1911, 0.8463], ["O", 0.1145, 0.1707, 0.8187], ["O", 0.5576, 0.4084, 0.6535], ["Si", 0.5984, 0.5571, 0.7605], ["O", 0.4488, 0.3732, 0.8494], ["Si", 0.7511, 0.463, 0.8851], ["O", 0.2825, 0.0775, 0.4789], ["O", 0.6666, 0.7544, 0.8441], ["Si", 0.8152, 0.8075, 0.7433], ["In", 0.1334, 0.6299, 0.9117], ["Si", 0.7843, 0.5364, 0.6146], ["O", 0.7957, 0.492, 0.4913], ["Si", 0.3398, 0.9544, 0.4742], ["Si", 0.7304, 0.0044, 0.7731], ["O", 0.6788, 0.6669, 0.517], ["O", 0.1561, 0.5351, 0.8625], ["In", 0.4327, 0.2008, 0.8799], ["O", 0.3922, 0.006, 0.7526], ["O", 0.4391, 0.0766, 0.6844], ["Si", 0.5951, 0.529, 0.6719], ["O", 0.0893, 0.1303, 0.8917], ["Si", 0.1326, 0.2148, 0.8598], ["O", 0.1462, 0.8481, 0.9443], ["In", 0.2737, 0.3325, 0.5761], ["In", 0.5673, 0.8158, 0.7325], ["O", 0.4555, 0.8279, 0.8496], ["O", 0.3064, 0.1645, 0.7898], ["O", 0.4479, 0.2323, 0.63], ["Si", 0.5649, 0.3988, 0.8263], ["O", 0.2946, 0.9115, 0.8929], ["Si", 0.027, 0.7388, 0.7046], ["Si", 0.8157, 0.2811, 0.6267], ["Si", 0.035, 0.9271, 0.9446], ["O", 0.8809, 0.8283, 0.8441], ["O", 0.3889, 0.2298, 0.9371], ["Si", 0.0532, 0.1917, 0.7182], ["Si", 0.2973, 0.0284, 0.7837], ["O", 0.7048, 0.2099, 0.6166], ["O", 0.5137, 0.6366, 0.8787], ["O", 0.3915, 0.4368, 0.6043], ["O", 0.227, 0.9279, 0.586], ["O", 0.9287, 0.0763, 0.5501], ["O", 0.8253, 0.4365, 0.7293], ["O", 0.8746, 0.4485, 0.8688], ["O", 0.249, 0.9869, 0.6988], ["O", 0.4296, 0.3428, 0.4255], ["Si", 0.1816, 0.1627, 0.4659], ["Si", 0.2273, 0.0614, 0.5929], ["O", 0.4391, 0.6145, 0.9685], ["O", 0.2384, 0.8569, 0.4732], ["O", 0.7477, 0.1386, 0.7787], ["Si", 0.2972, 0.3267, 0.9429], ["O", 0.1027, 0.192, 0.5009], ["O", 0.9327, 0.064, 0.4743], ["O", 0.983, 0.7523, 0.6626], ["O", 0.1944, 0.3775, 0.5305], ["O", 0.9517, 0.8821, 0.9768], ["O", 0.6656, 0.6159, 0.4426], ["O", 0.7502, 0.3473, 0.9118], ["O", 0.9807, 0.9192, 0.9042], ["O", 0.9638, 0.2359, 0.9399], ["O", 0.3087, 0.9609, 0.8213], ["In", 0.2822, 0.4207, 0.8528], ["Si", 0.7984, 0.5646, 0.9574], ["O", 0.9798, 0.4407, 0.6817], ["O", 0.1862, 0.3153, 0.6217], ["O", 0.5614, 0.1083, 0.5688], ["Si", 0.6112, 0.5928, 0.5487], ["O", 0.0498, 0.3216, 0.8657], ["O", 0.0179, 0.2789, 0.5581], ["O", 0.8319, 0.9429, 0.7508], ["O", 0.5334, 0.4697, 0.7897], ["O", 0.7027, 0.5618, 0.5804], ["O", 0.3327, 0.3818, 0.9826], ["O", 0.2038, 0.3673, 0.8042], ["In", 0.4385, 0.1058, 0.531], ["In", 0.4179, 0.6253, 0.611], ["O", 0.84, 0.6956, 0.4708], ["O", 0.5431, 0.677, 0.7639], ["O", 0.1942, 0.437, 0.6828], ["O", 0.0415, 0.7746, 0.4811], ["O", 0.8079, 0.2898, 0.4708], ["Si", 0.9546, 0.0063, 0.513], ["O", 0.4224, 0.9515, 0.5087], ["Si", 0.8296, 0.4628, 0.7729], ["O", 0.3053, 0.2495, 0.6814], ["O", 0.9046, 0.6418, 0.9576], ["O", 0.0852, 0.9589, 0.5161], ["O", 0.8235, 0.4065, 0.6096], ["Si", 0.1371, 0.8399, 0.5043], ["Si", 0.1409, 0.9663, 0.7246], ["O", 0.9119, 0.4353, 0.4308], ["O", 0.0922, 0.2356, 0.6785], ["O", 0.6096, 0.37, 0.455], ["O", 0.453, 0.0427, 0.8672], ["O", 0.0684, 0.7611, 0.5968], ["O", 0.6379, 0.2283, 0.9658], ["Si", 0.0887, 0.5191, 0.6779], ["O", 0.2608, 0.2483, 0.8692], ["Si", 0.5557, 0.7604, 0.8694], ["O", 0.9391, 0.2565, 0.7266], ["O", 0.7241, 0.5442, 0.7775], ["O", 0.5508, 0.4022, 0.9379], ["O", 0.0012, 0.7023, 0.8873], ["O", 0.5049, 0.6197, 0.6586], ["In", 0.5517, 0.1752, 0.738], ["O", 0.8155, 0.3451, 0.795], ["O", 0.1529, 0.6187, 0.4326], ["O", 0.7403, 0.9873, 0.9383], ["In", 0.8919, 0.2692, 0.8865], ["Si", 0.0054, 0.6792, 0.6256], ["Si", 0.8861, 0.4003, 0.4721], ["Si", 0.7033, 0.8611, 0.9279], ["O", 0.5971, 0.5164, 0.7168], ["O", 0.0919, 0.6201, 0.7076], ["O", 0.7804, 0.7609, 0.7838], ["O", 0.589, 0.8361, 0.9055], ["In", 0.4633, 0.539, 0.9195], ["O", 0.8035, 0.7936, 0.9083], ["O", 0.684, 0.8083, 0.9688], ["Si", 0.7508, 0.2363, 0.81], ["Si", 0.6394, 0.2129, 0.5774], ["O", 0.5796, 0.168, 0.4318], ["Si", 0.1953, 0.3119, 0.6652], ["O", 0.6899, 0.5925, 0.9842], ["O", 0.2346, 0.2807, 0.4556], ["O", 0.7252, 0.2407, 0.5445], ["O", 0.8368, 0.4406, 0.9778], ["O", 0.5724, 0.4863, 0.525], ["O", 0.9453, 0.5145, 0.7879], ["Si", 0.081, 0.3122, 0.5205], ["Si", 0.1935, 0.2408, 0.7891], ["O", 0.2892, 0.0824, 0.6318], ["O", 0.175, 0.263, 0.946], ["Si", 0.3702, 0.1582, 0.6567], ["O", 0.5108, 0.6602, 0.5663], ["O", 0.9967, 0.3918, 0.4969], ["Si", 0.7366, 0.6133, 0.4816], ["O", 0.719, 0.5515, 0.6538], ["O", 0.3967, 0.9281, 0.4351], ["Si", 0.9114, 0.8096, 0.4762], ["Si", 0.3803, 0.9363, 0.8584], ["O", 0.9159, 0.2004, 0.6135], ["Si", 0.9192, 0.8077, 0.8862], ["O", 0.0828, 0.0529, 0.957], ["O", 0.6156, 0.9849, 0.7506], ["O", 0.6525, 0.4599, 0.8553], ["O", 0.2814, 0.7172, 0.6037], ["Si", 0.4933, 0.3553, 0.619], ["Si", 0.2775, 0.8323, 0.9286], ["In", 0.0173, 0.4755, 0.8353], ["O", 0.1894, 0.7733, 0.5381], ["O", 0.0874, 0.5762, 0.6373], ["O", 0.1361, 0.6073, 0.97], ["O", 0.6208, 0.2793, 0.8152], ["O", 0.3514, 0.8714, 0.9641], ["Si", 0.8913, 0.3583, 0.7013], ["O", 0.1416, 0.234, 0.7488], ["O", 0.5927, 0.2264, 0.8919], ["Si", 0.195, 0.7945, 0.5828], ["O", 0.0999, 0.1017, 0.5936], ["Si", 0.5114, 0.2715, 0.4529], ["Si", 0.7624, 0.8224, 0.8225], ["O", 0.7217, 0.7837, 0.7132], ["O", 0.2956, 0.1458, 0.5637], ["O", 0.9266, 0.7408, 0.7332]]}, "structure_after_r2scan": {"lattice_angstrom": [[12.012, 0.0, 0.0], [0.0, 12.012, 0.0], [0.0, 0.0, 36.317]], "sites_fractional": [["In", 0.9765, 0.0101, 0.4251], ["In", 0.2717, 0.2773, 0.4045], ["In", 0.0423, 0.5242, 0.41], ["In", 0.2393, 0.7611, 0.4155], ["In", 0.4987, 0.0076, 0.4074], ["In", 0.7344, 0.2523, 0.4199], ["In", 0.5362, 0.4849, 0.4192], ["In", 0.7619, 0.7414, 0.4124], ["P", 0.1337, 0.3836, 0.367], ["As", 0.3735, 0.1268, 0.3655], ["P", 0.1151, 0.8864, 0.3754], ["As", 0.391, 0.6249, 0.3809], ["P", 0.6402, 0.3765, 0.3693], ["As", 0.8668, 0.1299, 0.3765], ["P", 0.6315, 0.8733, 0.3755], ["As", 0.8867, 0.6257, 0.3695], ["In", 0.0029, 0.2491, 0.3328], ["In", 0.2376, 0.9952, 0.3314], ["In", 0.0117, 0.7587, 0.3314], ["In", 0.2609, 0.5138, 0.3318], ["In", 0.5108, 0.2557, 0.3303], ["In", 0.7486, 0.0025, 0.3324], ["In", 0.5048, 0.7479, 0.3335], ["In", 0.7531, 0.5057, 0.3298], ["P", 0.125, 0.125, 0.2894], ["As", 0.375, 0.375, 0.2894], ["P", 0.125, 0.625, 0.2894], ["As", 0.375, 0.875, 0.2894], ["P", 0.625, 0.125, 0.2894], ["As", 0.875, 0.375, 0.2894], ["P", 0.625, 0.625, 0.2894], ["As", 0.875, 0.875, 0.2894], ["In", 0.004, 0.0, 0.2481], ["In", 0.246, 0.25, 0.2481], ["In", 0.004, 0.5, 0.2481], ["In", 0.246, 0.75, 0.2481], ["In", 0.504, 0.0, 0.2481], ["In", 0.746, 0.25, 0.2481], ["In", 0.504, 0.5, 0.2481], ["In", 0.746, 0.75, 0.2481], ["P", 0.125, 0.375, 0.2067], ["As", 0.375, 0.125, 0.2067], ["P", 0.125, 0.875, 0.2067], ["As", 0.375, 0.625, 0.2067], ["P", 0.625, 0.375, 0.2067], ["As", 0.875, 0.125, 0.2067], ["P", 0.625, 0.875, 0.2067], ["As", 0.875, 0.625, 0.2067], ["In", 0.004, 0.25, 0.1654], ["In", 0.246, 0.0, 0.1654], ["In", 0.004, 0.75, 0.1654], ["In", 0.246, 0.5, 0.1654], ["In", 0.504, 0.25, 0.1654], ["In", 0.746, 0.0, 0.1654], ["In", 0.504, 0.75, 0.1654], ["In", 0.746, 0.5, 0.1654], ["P", 0.125, 0.125, 0.124], ["As", 0.375, 0.375, 0.124], ["P", 0.125, 0.625, 0.124], ["As", 0.375, 0.875, 0.124], ["P", 0.625, 0.125, 0.124], ["As", 0.875, 0.375, 0.124], ["P", 0.625, 0.625, 0.124], ["As", 0.875, 0.875, 0.124], ["In", 0.0051, 0.0007, 0.0779], ["In", 0.2335, 0.2535, 0.0767], ["In", 0.0092, 0.4978, 0.0837], ["In", 0.244, 0.7513, 0.0847], ["In", 0.4961, 0.0094, 0.0814], ["In", 0.746, 0.2407, 0.0817], ["In", 0.4927, 0.5078, 0.0851], ["In", 0.7314, 0.7702, 0.082], ["P", 0.1149, 0.3929, 0.0337], ["As", 0.3655, 0.1205, 0.0335], ["P", 0.1178, 0.8495, 0.0403], ["As", 0.3883, 0.6483, 0.0434], ["P", 0.5893, 0.3529, 0.0485], ["As", 0.8662, 0.1296, 0.0321], ["P", 0.6077, 0.8861, 0.0388], ["As", 0.8786, 0.6371, 0.05], ["In", 0.9386, 0.3143, 0.9957], ["In", 0.276, 0.935, 0.0034], ["In", 0.9971, 0.6893, 0.9899], ["In", 0.2769, 0.5335, 0.995], ["In", 0.4814, 0.2662, 0.9904], ["In", 0.7155, 0.0085, 0.9907], ["In", 0.5252, 0.7261, 0.9861], ["In", 0.7268, 0.495, 0.032], ["O", 0.8017, 0.2787, 0.673], ["O", 0.1199, 0.1026, 0.4305], ["O", 0.4317, 0.8378, 0.7007], ["O", 0.5558, 0.3006, 0.5821], ["O", 0.7368, 0.9241, 0.8195], ["O", 0.034, 0.0284, 0.7154], ["O", 0.4746, 0.2159, 0.495], ["O", 0.291, 0.7209, 0.9093], ["In", 0.6684, 0.3383, 0.5124], ["O", 0.3035, 0.4196, 0.9115], ["O", 0.8871, 0.8529, 0.4372], ["Si", 0.9879, 0.1455, 0.5821], ["O", 0.708, 0.5328, 0.9196], ["Si", 0.0644, 0.1688, 0.9331], ["Si", 0.3704, 0.9503, 0.71], ["Si", 0.6202, 0.2548, 0.9281], ["O", 0.8841, 0.5969, 0.6093], ["O", 0.0988, 0.8112, 0.7121], ["O", 0.158, 0.9432, 0.7672], ["O", 0.8725, 0.8759, 0.5128], ["O", 0.8057, 0.1735, 0.8481], ["O", 0.0963, 0.1663, 0.8171], ["O", 0.5622, 0.3868, 0.6529], ["Si", 0.5919, 0.53, 0.7607], ["O", 0.4394, 0.3453, 0.8486], ["Si", 0.7295, 0.4398, 0.8886], ["O", 0.2733, 0.0617, 0.4795], ["O", 0.6738, 0.7236, 0.8463], ["Si", 0.8072, 0.7869, 0.744], ["In", 0.1581, 0.6181, 0.9083], ["Si", 0.7775, 0.5138, 0.6148], ["O", 0.7947, 0.482, 0.493], ["Si", 0.3284, 0.9387, 0.4743], ["Si", 0.7275, 0.9783, 0.7784], ["O", 0.6706, 0.6501, 0.5194], ["O", 0.1628, 0.5288, 0.8589], ["In", 0.4189, 0.1775, 0.8774], ["O", 0.375, 0.9631, 0.7564], ["O", 0.4306, 0.0594, 0.6914], ["Si", 0.594, 0.5067, 0.6722], ["O", 0.0579, 0.1366, 0.8893], ["Si", 0.1141, 0.216, 0.8577], ["O", 0.1911, 0.8865, 0.9463], ["In", 0.274, 0.3101, 0.5772], ["In", 0.5578, 0.7854, 0.7325], ["O", 0.4716, 0.8166, 0.847], ["O", 0.2868, 0.1171, 0.7918], ["O", 0.4512, 0.2084, 0.6341], ["Si", 0.5548, 0.3743, 0.8264], ["O", 0.3478, 0.9286, 0.8957], ["Si", 0.014, 0.7109, 0.7037], ["Si", 0.8079, 0.2592, 0.6288], ["Si", 0.0554, 0.9151, 0.9421], ["O", 0.8895, 0.787, 0.8446], ["O", 0.3734, 0.2091, 0.9331], ["Si", 0.0479, 0.1628, 0.7166], ["Si", 0.2719, 0.9821, 0.7863], ["O", 0.7004, 0.1858, 0.617], ["O", 0.5093, 0.6242, 0.8814], ["O", 0.3906, 0.4126, 0.6062], ["O", 0.222, 0.9076, 0.589], ["O", 0.9266, 0.0596, 0.5535], ["O", 0.8343, 0.4181, 0.7322], ["O", 0.8554, 0.4404, 0.8737], ["O", 0.2403, 0.9633, 0.7004], ["O", 0.427, 0.3333, 0.427], ["Si", 0.1763, 0.1521, 0.4673], ["Si", 0.2259, 0.0413, 0.596], ["O", 0.4243, 0.5947, 0.9649], ["O", 0.228, 0.842, 0.4752], ["O", 0.7352, 0.1133, 0.7819], ["Si", 0.2888, 0.3112, 0.94], ["O", 0.0987, 0.1796, 0.5026], ["O", 0.9276, 0.0523, 0.4774], ["O", 0.9651, 0.7215, 0.6625], ["O", 0.1912, 0.3624, 0.5331], ["O", 0.983, 0.851, 0.9716], ["O", 0.6577, 0.5994, 0.4445], ["O", 0.7352, 0.3191, 0.9121], ["O", 0.0149, 0.8762, 0.9011], ["O", 0.9508, 0.2405, 0.9408], ["O", 0.2903, 0.9139, 0.8238], ["In", 0.2737, 0.4026, 0.8476], ["Si", 0.7715, 0.5464, 0.9599], ["O", 0.9711, 0.4115, 0.6792], ["O", 0.1863, 0.2934, 0.6226], ["O", 0.5583, 0.0822, 0.5692], ["Si", 0.6022, 0.5717, 0.5497], ["O", 0.041, 0.3295, 0.8627], ["O", 0.016, 0.2608, 0.5612], ["O", 0.8209, 0.9224, 0.7519], ["O", 0.5255, 0.4433, 0.7895], ["O", 0.6917, 0.5376, 0.5816], ["O", 0.3256, 0.3645, 0.98], ["O", 0.228, 0.3361, 0.7974], ["In", 0.4351, 0.0845, 0.5318], ["In", 0.4121, 0.6016, 0.6128], ["O", 0.8253, 0.6893, 0.4715], ["O", 0.5342, 0.6494, 0.7643], ["O", 0.1844, 0.4125, 0.684], ["O", 0.0317, 0.7549, 0.4845], ["O", 0.81, 0.2813, 0.4709], ["Si", 0.9492, 0.9921, 0.5159], ["O", 0.4208, 0.9349, 0.5057], ["Si", 0.8265, 0.4444, 0.7758], ["O", 0.3015, 0.2308, 0.6833], ["O", 0.8839, 0.6131, 0.9557], ["O", 0.0784, 0.9411, 0.5182], ["O", 0.8132, 0.3831, 0.6105], ["Si", 0.1291, 0.8214, 0.5067], ["Si", 0.128, 0.9353, 0.7234], ["O", 0.9178, 0.4334, 0.4336], ["O", 0.0893, 0.2066, 0.6774], ["O", 0.607, 0.3508, 0.457], ["O", 0.4513, 0.0438, 0.843], ["O", 0.063, 0.7396, 0.5984], ["O", 0.6287, 0.1858, 0.9672], ["Si", 0.0785, 0.4923, 0.6775], ["O", 0.2446, 0.2342, 0.8676], ["Si", 0.5614, 0.7421, 0.8701], ["O", 0.9355, 0.2298, 0.7257], ["O", 0.716, 0.5204, 0.7785], ["O", 0.5439, 0.3639, 0.9409], ["O", 0.9993, 0.6585, 0.8871], ["O", 0.5012, 0.5963, 0.6602], ["In", 0.5037, 0.0993, 0.7745], ["O", 0.8085, 0.3236, 0.7957], ["O", 0.1579, 0.6228, 0.4315], ["O", 0.7432, 0.9777, 0.9367], ["In", 0.8882, 0.2632, 0.8852], ["Si", 0.9972, 0.6535, 0.6251], ["Si", 0.8872, 0.3923, 0.4739], ["Si", 0.71, 0.848, 0.9293], ["O", 0.5958, 0.4908, 0.7172], ["O", 0.0748, 0.591, 0.708], ["O", 0.7735, 0.7386, 0.7844], ["O", 0.5996, 0.8228, 0.9043], ["In", 0.4694, 0.5092, 0.9195], ["O", 0.8154, 0.7841, 0.9108], ["O", 0.673, 0.8033, 0.9696], ["Si", 0.7459, 0.2157, 0.8114], ["Si", 0.6354, 0.1877, 0.5777], ["O", 0.5727, 0.1542, 0.4318], ["Si", 0.1909, 0.2882, 0.666], ["O", 0.669, 0.5876, 0.9867], ["O", 0.2327, 0.2689, 0.4576], ["O", 0.7202, 0.2166, 0.5446], ["O", 0.8076, 0.4261, 0.9818], ["O", 0.5685, 0.4663, 0.5245], ["O", 0.9326, 0.5035, 0.7944], ["Si", 0.0771, 0.2979, 0.5236], ["Si", 0.1888, 0.2134, 0.7873], ["O", 0.2918, 0.0607, 0.6346], ["O", 0.1635, 0.2548, 0.9438], ["Si", 0.3697, 0.1381, 0.6605], ["O", 0.499, 0.6354, 0.567], ["O", 0.993, 0.3791, 0.5006], ["Si", 0.7286, 0.5993, 0.4836], ["O", 0.7175, 0.5341, 0.6548], ["O", 0.3756, 0.9101, 0.4331], ["Si", 0.9047, 0.7977, 0.4784], ["Si", 0.3943, 0.9246, 0.853], ["O", 0.9126, 0.1822, 0.6167], ["Si", 0.9297, 0.776, 0.8872], ["O", 0.0612, 0.0491, 0.9528], ["O", 0.6025, 0.952, 0.7619], ["O", 0.6359, 0.4361, 0.8569], ["O", 0.2771, 0.697, 0.6056], ["Si", 0.4924, 0.3305, 0.6203], ["Si", 0.3097, 0.84, 0.9276], ["In", 0.9951, 0.5065, 0.8454], ["O", 0.1841, 0.7553, 0.5401], ["O", 0.0805, 0.5522, 0.6374], ["O", 0.1391, 0.603, 0.9653], ["O", 0.6134, 0.2548, 0.816], ["O", 0.3876, 0.8469, 0.9654], ["Si", 0.8854, 0.3346, 0.7024], ["O", 0.1404, 0.1979, 0.7467], ["O", 0.5787, 0.187, 0.8936], ["Si", 0.19, 0.7742, 0.5851], ["O", 0.0991, 0.084, 0.597], ["Si", 0.5056, 0.2563, 0.4542], ["Si", 0.7684, 0.7928, 0.8246], ["O", 0.7132, 0.7648, 0.714], ["O", 0.2945, 0.1229, 0.5659], ["O", 0.9199, 0.7237, 0.7342]]}, "definitions": "The barrier for holes is the channel's valence edge less the insulator's, and that for electrons is the insulator's conduction edge less the channel's. By our own rule, the glass's valence edge passes over one filled level for every 20 anions, which in oxides usually puts it 0.2 to 0.7 eV under the highest, and with nitrogen can put it further. Its conduction edge passes over up to as many empty levels that are spread over fewer than ten atoms.", "run_times": ["r²SCAN and HSE06 on the channel's crystal in our DFT code (8 atoms): 118 s on 16 vCPUs (AMD EPYC).", "melt, quench and vibrations of the glass with PET-MAD, 6 runs (116 atoms): 4,463 to 4,695 s each on 4 vCPUs (AMD EPYC).", "r²SCAN relaxation of the glass in our DFT code, 6 runs (116 atoms): 132 to 743 s each on 16 vCPUs (AMD EPYC, Intel Xeon).", "levels of the glass in our DFT code, once with HSE06 and twice with dielectric-dependent PBE0, 6 runs (116 atoms): 223 to 407 s each on 16 vCPUs (AMD EPYC).", "melt and quench of the insulator on the channel with PET-MAD, 10 runs (274 atoms): 714 to 2,094 s each on 16 vCPUs (AMD EPYC, Intel Xeon).", "r²SCAN relaxation of the stack in our DFT code, 10 runs (274 atoms): 287 to 1,217 s each on 16 vCPUs (AMD EPYC, Intel Xeon)."]}